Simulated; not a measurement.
{"formula": "ScRhP", "space_group": "P2_1/m", "property": "relaxed structure and formation energy", "method": {"name": "r²SCAN", "program": "dft", "known_error": "On compounds other than oxides and halides in our tests, it missed measured formation enthalpies by 0.06 eV per atom and volumes by 1.6% on average. Its competing phases and elements may have used any of our builds. Put on one zero, their energies agreed within 0.13 meV per atom in nine of ten, but about one magnetic run in fifty ended in another state."}, "notes": ["A learned potential took the relaxation's first steps, and DFT finished it. No distortion of lower symmetry was looked for, except any that an order of spins or orbitals brings, so the crystal may be unstable against one.", "The hull is built from a list of measured and predicted phases of these elements, in the same method. Most of those were relaxed by a learned potential and then loosely by DFT, which in a few left the potential's cell as it was.", "In our tests the cohesive energies of 22 transition metals missed by 0.4 eV per atom on average, and a compound carries its elements' errors in proportion.", "The states at the Fermi level are averaged over about 0.1 eV.", "A label such as Sc1 counts that element's sites, in the structure's order.", "The formation energy is relative to hcp Sc (ferromagnetic in r²SCAN, unlike the real metal; the moments lower that metal by about 40 meV per Sc atom), fcc Rh and black P (measured enthalpies usually start from red P or else from white P, which lies higher)."], "values": {"formation_energy_eV_per_atom": -1.388, "energy_above_hull_meV_per_atom": 8, "cohesive_energy_eV_per_atom": 5.67, "band_gap_eV": 0.0, "states_at_fermi_level_per_eV_per_atom": 0.54, "unenhanced_sommerfeld_coefficient_mJ_per_K2_per_mol_of_atoms": 1.26, "density_g_per_cm3": 6.55, "volume_Å3_per_atom": 15.1, "magnetic_order": "none", "dimensions_of_bonding": 3, "is_polar": false, "nearest_neighbours_Å": {"Rh–P": 2.38, "Sc–P": 2.68}, "neighbours": {"Sc1": "5 P (1 at 2.68, 2 at 2.72 and 2 at 2.74 Å), 7 Rh at 2.88 to 3.02 Å and 3 Sc (1 at 3.33, 1 at 3.42 and 1 at 3.48 Å) [1 more P at 3.64 Å]", "Sc2": "5 P (2 at 2.69, 1 at 2.70 and 2 at 2.71 Å), 5 Rh (2 at 2.89, 2 at 2.96 and 1 at 3.02 Å) and 5 Sc at 3.25 to 3.48 Å", "Sc3": "5 P (2 at 2.70, 1 at 2.72 and 2 at 2.73 Å), 6 Rh (2 at 2.90, 3 at 3.00 and 1 at 3.19 Å) and 4 Sc (2 at 3.26, 1 at 3.42 and 1 at 3.47 Å)", "Rh1": "4 P (1 at 2.42, 2 at 2.44 and 1 at 2.47 Å), 3 Rh (1 at 2.73 and 2 at 2.81 Å) and 5 Sc (2 at 2.90, 2 at 2.91 and 1 at 3.00 Å) [RhP₄ tetrahedron, angles 99 to 119°]", "Rh2": "4 P (2 at 2.38, 1 at 2.46 and 1 at 2.58 Å), 6 Sc at 2.88 to 3.02 Å and 2 Rh at 2.91 Å [RhP₄ tetrahedron, angles 99 to 119°]", "Rh3": "4 P (1 at 2.45, 2 at 2.47 and 1 at 2.50 Å), 1 Rh at 2.73 Å and 7 Sc at 2.96 to 3.19 Å [RhP₄ tetrahedron, angles 96 to 117°]", "P1": "5 Rh (2 at 2.44 and 3 at 2.47 Å) and 4 Sc (1 at 2.68, 2 at 2.70 and 1 at 2.72 Å)", "P2": "3 Rh (1 at 2.42, 1 at 2.45 and 1 at 2.46 Å) and 6 Sc (2 at 2.69, 2 at 2.72 and 2 at 2.73 Å) [PRh₃Sc₆ tricapped trigonal prism]", "P3": "4 Rh (2 at 2.38, 1 at 2.50 and 1 at 2.58 Å) and 5 Sc (1 at 2.70, 2 at 2.71 and 2 at 2.74 Å)"}, "lowest_mixture_of_other_formulas": [{"formula": "Sc3Rh7P4", "space_group": "C2/m", "share_of_atoms": 0.583, "formation_energy_eV_per_atom": -1.153, "structure_is_from": "Alexandria"}, {"formula": "ScP", "space_group": "Fm-3m", "share_of_atoms": 0.333, "formation_energy_eV_per_atom": -1.693, "structure_is_from": "the Materials Project"}, {"formula": "ScRh", "space_group": "Pm-3m", "share_of_atoms": 0.083, "formation_energy_eV_per_atom": -1.075, "structure_is_from": "the Materials Project"}], "energy_above_that_mixture_meV_per_atom": -61}, "structure": {"cell": {"a": 6.497, "b": 3.74, "c": 11.189, "beta": 90.93}, "sites": [["Sc", "2e", 0.0245, 0.25, 0.2088], ["Sc", "2e", 0.5338, 0.25, 0.1176], ["Sc", "2e", 0.6515, 0.25, 0.4209], ["Rh", "2e", 0.0087, 0.25, 0.5936], ["Rh", "2e", 0.1544, 0.25, 0.9584], ["Rh", "2e", 0.6388, 0.25, 0.7056], ["P", "2e", 0.2329, 0.25, 0.4173], ["P", "2e", 0.2704, 0.25, 0.7504], ["P", "2e", 0.7624, 0.25, 0.9184]], "relaxed_in": "r²SCAN", "before_relaxation": {"source": "a calculated one from the Alexandria database", "space_group": "P2_1/m", "cell": {"a": 6.536, "b": 3.749, "c": 11.238, "beta": 90.95}, "sites": [["Sc", "2e", 0.0253, 0.25, 0.2096], ["Sc", "2e", 0.5343, 0.25, 0.1177], ["Sc", "2e", 0.6513, 0.25, 0.4202], ["Rh", "2e", 0.0082, 0.25, 0.594], ["Rh", "2e", 0.1541, 0.25, 0.9593], ["Rh", "2e", 0.6373, 0.25, 0.7057], ["P", "2e", 0.2347, 0.25, 0.4176], ["P", "2e", 0.2697, 0.25, 0.7508], ["P", "2e", 0.761, 0.25, 0.9177]]}}, "notes_on_the_results": {"notes": ["Through its 5 P, Sc1 shares edges with 5 Sc and 7 Rh, and corners with 11 Sc (Sc–P–Sc 120 to 139°) and 5 Rh. Through its 5 P, Sc2 shares edges with 7 Sc and 5 Rh, and corners with 8 Sc (Sc–P–Sc 136 to 140°) and 8 Rh. Through its 5 P, Sc3 shares edges with 6 Sc and 6 Rh, and corners with 7 Sc (Sc–P–Sc 120 to 140°) and 9 Rh. Through its 4 P, Rh1 shares edges with 5 Sc and 3 Rh, and corners with 8 Sc and 8 Rh (Rh–P–Rh 100 to 141°). Through its 4 P, Rh2 shares edges with 6 Sc and 2 Rh, and corners with 9 Sc and 7 Rh (Rh–P–Rh 104 to 128°). Through its 4 P, Rh3 shares edges with 7 Sc and 1 Rh, and corners with 5 Sc and 11 Rh (Rh–P–Rh 98 to 141°).", "The crystal lies 8 meV per atom above another structure of this formula, one built by analogy with a form of ScCoP, in space group Pnma. That structure has a formation energy of −1.396 eV per atom and 15.1 Å³ per atom, and is listed with 12 atoms in its primitive cell. On its own mesh of k-points, that structure's gap is zero in r²SCAN.", "No lower state came from starting with parallel or opposed spins."]}, "run_times": {"relaxation_and_ground_state": ["The learned potential PET-MAD, first guess at the structure, which DFT may not use (18 atoms): 13 s on 4 vCPUs (AMD EPYC).", "r²SCAN single point, 2 runs (18 atoms): 22 s (112 k-points, light settings) and 34 s (36 k-points, spin-polarised) on 4 vCPUs (Intel Xeon).", "r²SCAN single point, 10 runs (18 atoms): from 8 s to 31 s (both of those: 112 k-points, spin-polarised, light settings) on 16 vCPUs, summing to 2.5 min.", "r²SCAN relaxation (18 atoms, 144 k-points, 8 steps): 31 s on 16 vCPUs (Intel Xeon).", "r²SCAN single point with band energies (18 atoms, 162 k-points, bands at 232 k-points): 53 s on 16 vCPUs (Intel Xeon).", "Together these used 67 vCPU-minutes."]}}